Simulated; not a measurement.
{"formula": "K2Pd(SCN)4", "space_group": "P2_1/c", "property": "band gap", "method": {"name": "HSE06, without phonons or spin–orbit coupling, but for the values that name the coupling", "program": "dft", "known_error": "In our tests on nine compounds of Pd, Pt or Ir without moments, none an oxide, fluoride or chloride, HSE06 missed the measured gap by 0.3 eV on average, either way."}, "notes": ["Coordinates of k are in the reciprocal axes of the conventional cell."], "values": {"band_gap_eV": 2.87, "gap_type": "indirect", "valence_top_at": "zone-boundary point k = (0, 0.5, 0.5)", "conduction_bottom_at": "zone-boundary point k = (0.5, 0, 0)", "least_direct_gap_eV": 2.91, "least_direct_gap_at": "Γ", "band_gap_with_spin_orbit_eV": 2.86}, "structure": {"cell": {"a": 4.273, "b": 12.986, "c": 11.125, "beta": 98.12}, "sites": [["K", "4e", 0.2802, 0.1426, 0.47], ["Pd", "2a", 0, 0, 0], ["C", "4e", 0.0332, 0.5746, 0.7763], ["C", "4e", 0.2297, 0.655, 0.2951], ["N", "4e", 0.1913, 0.5648, 0.8706], ["N", "4e", 0.2947, 0.6544, 0.1966], ["S", "4e", 0.1383, 0.6627, 0.4346], ["S", "4e", 0.2154, 0.0933, 0.8496]], "relaxed_in": "r²SCAN", "starting_structure": "a measured one from the Crystallography Open Database"}, "ground_state": {"method": "r²SCAN", "program": "dft", "energy_above_hull_meV_per_atom": 201, "band_gap_eV": 1.87, "magnetic_order": "none"}, "notes_on_the_results": {"notes": ["The gap with spin–orbit coupling is HSE06's, less the 0.01 eV that the coupling takes from the gap in r²SCAN on this structure."]}, "run_times": {"this_property": ["HSE06 single point with band energies (30 atoms, 20 k-points, bands at 9 k-points): 32 s on 32 vCPUs (AMD EPYC).", "r²SCAN+SOC single point with band energies (30 atoms, 20 k-points, with a search for the band edges over many further k-points): 19 s on 16 vCPUs (AMD EPYC).", "Together these used 22 vCPU-minutes.", "Of these, the runs added for a study of the band edges with spin–orbit coupling (methods run: r²SCAN+SOC) used 5.1 vCPU-minutes.", "A calculation may also rest on runs that weren't added for it."]}}